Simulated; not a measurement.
{"formula": "RbVBr3", "space_group": "P6_3cm", "property": "surface energy and band edges", "of": {"face": "(1 0 -1 0)", "termination": "half a plane of Br, with RbVBr at 1.83 Å beneath it as cut"}, "method": {"name": "r²SCAN+U+rVV10 (U = 1 eV on V) on a slab, with HSE06 for the band edges that are marked so", "program": "dft", "known_error": "Magnets with a gap are untested, and on ten faces of other crystals ionisation energies were on average 0.8 eV too low in r²SCAN and 0.4 eV off in HSE06, and up to 1.7 and 1.1 too low. No slab in those tests had a U."}, "notes": ["The slab was started in the crystal's magnetic order, and no other was tried at the face.", "The band edges are the crystal's own, and leave out the face's states in the gap.", "The moments are sizes, for each element's outermost atoms, however deep those lie. Each is within a sphere whose radius is about 0.4 of its atom's shortest bond, so a change in that bond at the face changes the value by that alone.", "The cut leaves half of one plane on each side, and a face that ends in a whole plane can have very different values.", "The cut breaks 19.9 Rb–Br (3.67 to 3.93 Å) bonds per nm², for the two new faces together.", "With a U, the d or f electrons at a face may have several states, and no other was sought.", "The slab is bare and stoichiometric. A learned potential (PET-OMat) chose its cut and starting positions, from which r²SCAN+U+rVV10 relaxed it, with its middle held. A reconstruction may have been missed.", "The remaining notes are on the crystal's structure and ground state.", "In our tests on five chlorides and bromides, the gap in r²SCAN with a U was up to 1.5 eV too narrow.", "r²SCAN+U+rVV10 can choose the wrong magnetic order, or give one to a crystal that really has none."], "structure": {"cell": {"a": 12.774, "c": 6.287}, "sites": [["Rb", "6c", 0.3342, 0, 0], ["V", "2a", 0, 0, 0.2056], ["V", "4b", "1/3", "2/3", 0.2742], ["Br", "6c", 0.1656, 0, 0.455], ["Br", "12d", 0.1679, 0.5008, 0.5245]], "relaxed_in": "r²SCAN+U+rVV10 (U = 1 eV on V)", "starting_structure": "a measured one from the Crystallography Open Database", "slab": {"atoms": 60, "thickness_A": 22.1, "surface_cell": {"a": 6.29, "b": 12.77, "gamma": 90.0}}}, "values": {"surface_energy_J_per_m2": 0.25, "ionisation_energy_eV": 5.74, "electron_affinity_eV": 2.59, "ionisation_energy_hse06_eV": 6.16, "electron_affinity_hse06_eV": 2.06, "gap_at_face_eV": 2.7, "filled_surface_states_above_valence_top_eV": 0.45, "tensile_surface_stress_averaged_over_directions_N_per_m": -0.1, "outer_atoms_move_out_from_slab_middle_A": {"Br": -0.07}, "moment_within_spheres_of_topmost_atoms_μB": {"V": 2.52}, "their_moment_within_spheres_in_the_crystal_μB": {"V": 2.54}}, "ground_state": {"method": "r²SCAN+U+rVV10", "program": "dft", "energy_above_hull_meV_per_atom": 0, "magnetic_order": "antiferromagnetic"}, "run_times": {"this_property": ["The learned potential PET-OMat, first guess at the structure, which DFT may not use (30 atoms): 10 s on 4 vCPUs (Intel Xeon).", "The learned potential PET-OMat, screening and relaxations of candidate slabs, 4 runs: from 55 s (at most 96 atoms, 1 face) to 5.5 min (at most 96 atoms, 8 faces) on 16 vCPUs (AMD EPYC), summing to 14 min.", "r²SCAN+U+rVV10 relaxation in a fixed cell, 4 runs (spin-polarised, cell with vacuum): from 95 s (30 atoms, 6 k-points, 6 steps) to 7.2 min (90 atoms, 3 k-points, 5 steps) on 16 vCPUs (Intel Xeon), summing to 15 min.", "r²SCAN+U+rVV10 relaxation in a fixed cell (150 atoms, 3 k-points, spin-polarised, cell with vacuum, 8 steps): 8.1 min on 32 vCPUs (Intel Xeon).", "r²SCAN+U+rVV10 single point, 9 runs (spin-polarised): from 24 s (30 atoms, 2 k-points, cell with vacuum) to 11 min (150 atoms, 4 k-points, cell with vacuum) on 16 vCPUs (Intel Xeon), summing to 25 min.", "r²SCAN+U+rVV10 single point with band energies, 4 runs (spin-polarised): from 15 s (30 atoms, 16 k-points, bands at 1 k-point) to 26 min (150 atoms, 4 k-points, bands at 11 k-points, cell with vacuum) on 16 vCPUs, summing to 33 min.", "HSE06 single point with band energies (30 atoms, 12 k-points, bands at 3 k-points, spin-polarised): 2.7 min on 32 vCPUs (Intel Xeon).", "HSE06 single point (30 atoms, 2 k-points, spin-polarised, cell with vacuum): 95 s on 16 vCPUs (Intel Xeon).", "Together these used 29 vCPU-hours.", "These runs were for 3 cuts of its faces together."]}}